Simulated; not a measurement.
{"material": "amorphous Ga₂O₃", "defect": "Zr in place of Ga", "method": "These results are calculated by density functional theory, in the hybrid HSE06 unless a key names another functional. The film is modelled by 6 periodic cells, with no surface, which were chosen from 8 for a low energy and a wide gap. First the learned potential PET-MAD-S 1.6 quenched them from the melt at about 50 K/ps, with springs to keep hot anions from pairing. r²SCAN then aged each by keeping whichever of over 100 local disturbances lowered it, and r²SCAN+rVV10 relaxed it to zero stress. Plain r²SCAN then relaxed its atoms once more. Each site is a random Ga atom of a cell. The film only relaxes about the defect, and isn't melted or annealed with it, so an impurity that was there during growth may be bonded otherwise. Our plane-wave PAW DFT code relaxed each charge at fixed volume and spin, first in r²SCAN (500 eV) from distorted starts and from the neighbouring charges' structures, and then in HSE06 (450 eV) from the best of those, at the k-point (¼, ¼, ¼), with Γ too for the band edges. Spin–orbit coupling and zero-point motion are left out. Charged cells have Kumagai and Oba's correction, and vertical levels that of Gake et al., both in our own code, with the film's dielectric constants from perturbation theory in r²SCAN, at Γ in one to three of its cells.", "known_error": "In our tests, mostly on vacancies, H and main-group guests in oxides and nitrides, a site's thermodynamic level in HSE06 moved by 0.05 eV in VASP at the same structures (root mean square), by 0.2 in a cell four times as large, and by 0.2 with 60% more starts, which moved a mean of six sites by 0.1. Most hardly moved, and a few by 1 eV or more. Those starts moved HSE06's vertical levels by 0.4 eV, and formation energies in both HSE06 and r²SCAN by 0.2, apart from two sites in Si₃N₄. Where we compared them, HSE06's gaps of such cells lay from about 1.5 eV under measured ones (SiO₂ and AlN) to about 1 over (Nb₂O₅), so whether a level near an edge is in a real film's gap isn't settled.", "check_against_measurements": "In HSE06, eleven vertical levels in amorphous oxides were 0.9 eV from measured absorption, photoemission and detrapping energies (root mean square), which misses our bar of 0.6, though an absorption also has the attraction that these leave out. The error in a change was 1.2 eV, against 2.1 for predicting none. HSE06's thermodynamic levels in two silicate glasses failed against redox potentials in melts: under 80% of pairs were in order, and changes were worse than predicting none. A melt compensates each charge and these cells don't, and the errors follow the defect's charge, by about 1 eV for each unit.", "definitions": "A level is the Fermi level at which two relaxed charges are equal in energy, whatever barrier lies between them. A vertical level keeps the atoms of its first charge, and has no attraction between electron and hole. Each method's edges are its own highest filled and lowest empty levels of the same cell with nothing added. They can be tail states, and they and the film's own traps can lie on the miscoordinated atoms that a fast quench leaves. U is the level at which a charge gains an electron less that at which it loses one. It is given only at sites where every carrier is on or beside the defect, and the spin on the Zr changes in both steps with no bond between anions made or broken, so its mean needn't be the difference of the mean levels. A carrier counts as spread if under about half of it lies in a sphere of 15 atoms' volume. So small a cell can't hold a shallow, hydrogen-like state. A state with no unpaired electron is spin-restricted. Each method has its own state of each charge, which is the lowest that it found, except that one with a spread carrier has to be 0.7 eV lower to count, and one with a carrier trapped elsewhere 0.5 eV. Charges that weren't tried can be lower, as the film itself can trap further carriers. A bond is any contact within 0.45 Å of the covalent radii's sum that no third atom bridges at over 80°. Formation energies have the Fermi level at the method's own valence edge, and exchange atoms with ω-Zr and α-Ga. They leave out what the glass itself gained, where undoing the defect shows a gain. If the Zr held all the change, its formal valence would be the charge plus 3. An atom's spin or share is that in its Voronoi cell.", "charges_tried": ["+1", "0", "−1"], "site": "3 of 6", "place_angstrom": [2.36, 1.11, 4.75], "bonds_of_the_Ga_that_was_there_in_r2scan": "O at 1.77, O at 1.86, O at 1.87, O at 1.87 Å", "the_host_cells_atoms_by_number_of_bonds_in_r2scan": {"Ga": {"4": 22, "5": 18, "6": 2}, "O": {"2": 3, "3": 56, "4": 4}}, "structure_before_relaxing_made_from_the_r2scan_host": {"lattice_angstrom": [[10.806, -0.07, -0.035], [-0.07, 10.583, -0.112], [-0.035, -0.112, 10.745]], "positions_angstrom": {"Ga1": [9.25, 9.66, 7.67], "Ga2": [9.23, 6.94, 7.1], "Ga3": [9.33, 4.71, 9.43], "Ga4": [7.07, 9.95, 10.01], "Ga5": [5.19, 6.93, 9.35], "Ga6": [2.98, 9.05, 2.95], "Ga7": [3.52, 6.32, 3.69], "Ga8": [4.7, 2.98, 5.58], "Ga9": [5.3, 7.41, 1.64], "Ga10": [4.58, 8.32, 5.96], "Ga11": [6.98, 2.64, 0.25], "Ga12": [6.96, 1.22, 7.16], "Ga13": [1.47, 4.55, 2.58], "Ga14": [0.19, 9.32, 2.29], "Ga15": [6.44, 6.15, 4.71], "Ga16": [2.56, 6.43, 0.53], "Ga17": [10.35, 1.29, 6.19], "Ga18": [8.07, 5.56, 0.99], "Ga19": [10.37, 1.89, 3.12], "Ga20": [6.03, 4.12, 8.46], "Ga21": [1.74, 10.31, -0.12], "Ga22": [2.32, 7.9, 8.3], "Ga23": [1.24, 3.4, 8.19], "Ga24": [3.61, 5.46, 6.91], "Ga25": [7.68, 8.98, 5.11], "Ga26": [8.5, 3.92, 6.48], "Ga27": [1.06, 5.81, 5.72], "Ga28": [9.66, 6.29, 3.71], "Ga29": [7.96, 0.65, 2.39], "Ga30": [4.7, 3.48, 2.39], "Ga31": [4.65, 10.1, 8.8], "Ga32": [5.39, 0.29, 4.36], "Ga33": [8.11, 8.37, 2.28], "Ga34": [7.47, 3.68, 3.42], "Ga35": [1.15, 9.05, 5.66], "Ga36": [2.24, 0.47, 7.78], "Ga37": [9.81, 0.41, 0.25], "Ga38": [1.0, 3.13, 0.18], "Ga39": [4.85, 0.37, 1.41], "Ga40": [10.54, 7.56, 10.1], "Ga41": [3.93, 2.06, 10.05], "O42": [7.3, 3.02, 7.6], "O43": [4.03, 2.16, 1.29], "O44": [7.8, 7.31, 4.15], "O45": [8.97, 5.25, 7.72], "O46": [2.43, 10.4, 5.97], "O47": [5.88, 9.41, 5.22], "O48": [7.6, 4.71, 5.08], "O49": [1.52, 7.55, 6.65], "O50": [6.42, -0.01, 8.35], "O51": [4.71, 4.01, 7.12], "O52": [0.65, 1.14, 10.65], "O53": [0.64, 2.98, 2.08], "O54": [6.47, 5.82, 8.82], "O55": [2.88, 5.59, 5.24], "O56": [3.67, 0.01, 10.57], "O57": [6.49, 3.72, 1.75], "O58": [2.41, 3.07, 9.69], "O59": [0.94, 1.73, 7.51], "O60": [1.57, 7.26, 9.98], "O61": [0.52, 1.32, 4.57], "O62": [8.13, 8.39, 6.76], "O63": [10.63, 9.95, 6.46], "O64": [3.3, 4.61, 2.74], "O65": [6.13, 0.89, 2.8], "O66": [9.85, 7.72, 2.46], "O67": [3.65, 0.28, 3.68], "O68": [5.66, 8.67, 9.78], "O69": [8.1, 9.8, 3.56], "O70": [9.49, 6.14, 10.61], "O71": [8.54, 1.73, 0.84], "O72": [4.73, 9.13, 1.98], "O73": [5.32, 6.62, 6.1], "O74": [4.41, 6.54, 0.26], "O75": [7.93, 4.1, 10.45], "O76": [6.15, 0.88, 0.12], "O77": [3.61, 6.48, 8.43], "O78": [10.01, 7.96, 8.4], "O79": [10.68, 3.52, 9.43], "O80": [7.88, 9.71, 0.99], "O81": [1.64, 4.89, 7.27], "O82": [8.57, 0.55, 6.6], "O83": [5.33, 6.34, 3.2], "O84": [2.98, 2.71, 5.21], "O85": [10.66, 9.24, 0.26], "O86": [1.43, 5.0, 0.78], "O87": [1.9, 9.82, 1.63], "O88": [10.09, 0.29, 2.22], "O89": [3.86, 1.15, 8.33], "O90": [1.13, 9.03, 3.87], "O91": [0.55, 5.44, 3.86], "O92": [7.11, 7.12, 1.27], "O93": [5.56, 3.56, 4.05], "O94": [5.72, 1.45, 5.79], "O95": [3.53, 8.1, 4.49], "O96": [8.68, 5.05, 2.66], "O97": [2.68, 7.2, 2.23], "O98": [8.57, 2.17, 3.53], "O99": [9.99, 3.09, 6.06], "O100": [3.92, 8.87, 7.59], "O101": [8.78, 10.36, 9.31], "O102": [1.69, 9.66, 8.81], "O103": [5.48, 3.07, 9.85], "O104": [10.1, 6.5, 5.55], "Zr105": [2.36, 1.11, 4.75]}}, "gap_in_hse06_ev": 3.79, "gap_in_r2scan_ev": 2.62, "levels": [{"charges": "+1/0", "above_valence_edge_in_hse06_ev": null, "below_conduction_edge_in_hse06_ev": null, "notes_on_hse06": ["Here there is no value, as a carrier is spread over the cell at charge 0."]}, {"charges": "0/−1", "above_valence_edge_in_hse06_ev": null, "below_conduction_edge_in_hse06_ev": null, "notes_on_hse06": ["Here there is no value, as a carrier is spread over the cell at charge 0 and −1."]}], "states_in_hse06": [{"charge": "+1", "unpaired_electrons": 0, "lowest_of_the_charges_tried_at_fermi_levels": "throughout the gap", "formation_energy_in_r2scan_ev": -5.74, "correction_included_in_hse06_ev": 0.3, "bonds_of_the_added_Zr": "O at 1.88, O at 1.98, O at 2.01, O at 2.01, O at 2.41 Å", "unpaired_electrons_tried_in_either_method": [0], "starts": {"HSE06": 1, "r²SCAN": 6}, "largest_force_ev_per_angstrom": 0.024, "relaxed_positions_of_atoms_that_moved_over_0.15_angstrom": {"Ga6": [3.1, 8.98, 2.84], "Ga19": [10.23, 1.99, 3.03], "O61": [0.29, 1.51, 4.57], "O67": [3.82, 0.19, 3.57], "O84": [3.08, 2.52, 5.11], "O90": [1.16, 9.39, 3.94], "O99": [9.98, 3.19, 6.22], "Zr105": [2.22, 0.95, 4.52]}}, {"charge": "0", "unpaired_electrons": 1, "carriers": "some spread over the cell", "bonds_of_the_added_Zr": "O at 1.88, O at 1.97, O at 2.01, O at 2.01, O at 2.40 Å", "atoms_with_most_spin": [{"atom": "Ga15", "spin": 0.03, "from_the_added_atom_angstrom": 6.7, "bonds": "O at 1.84, O at 1.88, O at 1.88, O at 1.88 Å"}], "unpaired_electrons_tried_in_either_method": [1], "starts": {"HSE06": 2, "r²SCAN": 7}, "largest_force_ev_per_angstrom": 0.033, "relaxed_positions_of_atoms_that_moved_over_0.15_angstrom": {"Ga6": [3.09, 8.98, 2.83], "Ga19": [10.23, 1.99, 3.02], "O61": [0.29, 1.52, 4.57], "O67": [3.81, 0.2, 3.57], "O84": [3.06, 2.52, 5.12], "O90": [1.16, 9.4, 3.94], "O99": [10.0, 3.2, 6.26], "Zr105": [2.21, 0.95, 4.53]}}, {"charge": "−1", "unpaired_electrons": 0, "carriers": "some spread over the cell", "bonds_of_the_added_Zr": "O at 1.88, O at 1.97, O at 2.01, O at 2.01, O at 2.40 Å", "other_minima": [{"uncorrected_energy_over_this_in_hse06_ev": 0.12, "unpaired_electrons": 0}, {"uncorrected_energy_over_this_in_hse06_ev": 0.49, "unpaired_electrons": 2}, {"uncorrected_energy_over_this_in_hse06_ev": 0.93, "unpaired_electrons": 2}], "unpaired_electrons_tried_in_either_method": [0, 2], "starts": {"HSE06": 5, "r²SCAN": 10}, "largest_force_ev_per_angstrom": 0.011, "relaxed_positions_of_atoms_that_moved_over_0.15_angstrom": {"Ga6": [3.08, 8.98, 2.84], "Ga19": [10.22, 2.0, 3.03], "O61": [0.28, 1.52, 4.57], "O67": [3.81, 0.2, 3.57], "O84": [3.06, 2.53, 5.14], "O90": [1.16, 9.41, 3.93], "O99": [10.01, 3.2, 6.28], "Zr105": [2.21, 0.96, 4.53]}}]}